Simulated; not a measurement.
{"formula": "NaCeS2", "space_group": "R-3m", "property": "orbital make-up of the electronic states", "method": {"name": "r²SCAN, with Löwdin's projections of the states", "program": "our DFT code", "known_error": "In our tests on 61 crystals, our DFT code and VASP agreed within 0.05 eV on a centre and 1 point on a share nine times in ten, but another choice of orbitals often changes a share by 10 to 60% of itself, and typically moves a centre by 0.1 eV, or by 0.3 for an early metal's d and 0.7 for a metal's p."}, "notes": ["Our DFT code projects the states on free atoms' orbitals, made orthogonal by Löwdin's method, and our own script averages over energy, so counts and shares are approximate.", "A shell's centre is the mean energy of the middle 80% of its filled states, over all its element's atoms, and its marks are the means around their 10% and 90% points. Its count includes its share of the bonds, so a formally empty shell has one too.", "Energies are from the valence-band top, and states are counted down to −12 eV, or −17 for Ce 5d and S 3p. A shell may have gaps between its marks, so its centre is a mean and needn't be a level. Weight in a distant band can pull a mark far out, and the centre too.", "The shares of the highest filled and the lowest empty state are means over any states that are degenerate with them. Those within 0.3 eV can differ, since a flatter band nearby can outweigh that state.", "The rest of the states lies in shells that aren't named, such as most elements' outer s, or in no orbital, as between the atoms. Most metals' empty p shells aren't projected on, so their neighbours' counts and shares take in part of that weight.", "The d shell of Ce is wide enough to take in part of the neighbours' states, so its weight in the filled states can be too high.", "These states are calculated without spin–orbit coupling, which would split Ce 4f.", "The remaining notes are on the crystal's structure and ground state.", "r²SCAN leaves the 4f electron of trivalent Ce at the Fermi level, which can make an insulator a metal. A partly filled 4f shell has several states in r²SCAN, and a calculation can end in one that is up to 0.1 eV per atom above the lowest.", "r²SCAN can choose the wrong magnetic order, or give one to a crystal that really has none."], "caution": "The crystal's structure or ground state is in some doubt; see the notes after the results.", "structure": {"cell": {"a": 4.17, "c": 19.843}, "sites": [["Na", "3a", 0, 0, 0], ["Ce", "3b", 0, 0, 0.5], ["S", "6c", 0, 0, 0.245]], "relaxed_in": "r²SCAN", "starting_structure": "a calculated one from the Materials Project"}, "values": {"filled_shells": {"Ce 5d": {"electrons_per_atom": 1.7, "centre_eV": null, "lower_mark_eV": null, "upper_mark_eV": -2.8}, "Ce 4f": {"electrons_per_atom": 1.2, "centre_eV": -0.34, "lower_mark_eV": -2.6, "upper_mark_eV": 0.0}, "S 3p": {"electrons_per_atom": 4.8, "centre_eV": -3.13, "lower_mark_eV": -4.1, "upper_mark_eV": -2.3}}, "shares_within_0.3_eV_of_the_valence_band_top_percent": {"Ce 4f": 99, "Ce 5d": 1}, "shares_within_0.3_eV_of_the_conduction_band_bottom_percent": {"Ce 4f": 87, "Ce 5d": 9, "S 3p": 2, "the rest": 2}, "shares_of_the_highest_filled_state_percent": {"Ce 4f": 100}, "shares_of_the_lowest_empty_state_percent": {"Ce 5d": 81, "S 3p": 9, "the rest": 10}, "other_spins_edge_below_the_valence_band_top_eV": 2.05, "other_spins_edge_above_the_conduction_band_bottom_eV": 0.2, "top_and_bottom_have_opposite_spins": false}, "ground_state": {"method": "r²SCAN", "program": "our DFT code", "energy_above_hull_meV_per_atom": 0, "magnetic_order": "ferromagnetic", "kind_of_order_is_decided_in_this_method": false}, "notes_on_the_results": {"notes": ["Part of Ce 5d lies far down, among the s bands, which pull its lower mark down to −12.6 eV, and can pull its centre too, which comes out at −4.43 eV, so neither is given as a value.", "The remaining notes are on the crystal's structure and ground state.", "Learned potentials relaxed some other structures of this formula and put them higher, and DFT didn't calculate them, so one may still be lower.", "The magnetic order is undecided, since the lowest states are too close to rank with confidence.", "The gap depends on the order: in r²SCAN and on the same k-points, another state, with opposed spins and no net moment, has a gap that is 0.06 eV wider.", "Beside the open 4f shell of trivalent Ce, the gap in r²SCAN usually opens at the 4f levels, and one of this size was typically a third of HSE06's in our tests."]}, "run_times": {"this_property": ["Our DFT code, r²SCAN single point with density of states (4 atoms, 8×8×8 k-mesh, 16×16×16 k-mesh for the density of states, spin-polarised): 25 s on 16 vCPUs (Intel Xeon)."]}}